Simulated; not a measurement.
{"material": "amorphous As₈Ge₈Sb₅Se₇₉", "family": "infrared chalcogenide glasses", "design": {"base": "Se", "second": "Ge", "second_percent": 8, "third": "As", "third_percent": 8, "fourth": "Sb", "fourth_percent": 5}, "nominal_atomic_percent": {"As": 8.0, "Ge": 8.0, "Sb": 5.0, "Se": 79.0}, "method": "One cell of this glass, which learned potentials quenched from the melt and DFT then relaxed. One cell's values scatter about the glass's. The melts were cooled under a load, which was chosen to bring six trial glasses near their measured densities. So fast a quench leaves more disorder than a real glass has, and the composition may really crystallise or unmix. VASP then calculated the cells in r²SCAN+rVV10 at one k-point, without spin. A cell counts as relaxed if no force is over 0.15 eV/Å. A learned potential proposes how the ions follow a strain or a field, and directions in which it slides are pinned. That can leave one cell's modulus a fifth too high. The moduli are Voigt's averages, an upper bound. Neighbours are counted within 0.4 Å of the sum of their covalent radii but not across four-membered rings, and their means are over the atoms. The mean bond length averages each kind of bond's median. The formation energy is from the elements' crystals and molecules, whose runs had their own cutoff and k-meshes, with no correction. The electrons' responses are plain r²SCAN's. The spectrum is of independent electrons on a finer mesh, with the empty bands raised by HSE06's shift. Tauc's line is fitted where α is 100,000 to 400,000 per cm. The index is at 1550 nm, from that spectrum alone. The index leaves out the defects' absorption, below the Tauc gap or under 0.25 eV in r²SCAN. A nearly gapless cell's index can be a fifth from the others'.", "check_against_measurements": {"summary": "Against measurements on chalcogenide films and glasses, this method's mean error, and its root-mean-square error in a change, were: density 3% low and 4% (32 cases, and 1 with no value); Young's modulus 14% low and 20% (32 cases); index 7% high and 11% (18 cases); dielectric constant κ 4% high and 24% (8 cases, and 2 with no value); Tauc gap 22% low and 29% (27 cases). Over amorphous materials of all sorts, they were 1% high and 2% for 50 bond lengths, and 1% high and 13% for 53 coordination numbers. Between like materials the Tauc gap did no better than predicting no change. There were too few cases to judge dielectric constant κ. No formation energy or thermal conductivity was compared.", "properties": {"density": {"bar": "met", "least_change_taken_as_resolved": "10%"}, "Young's modulus": {"bar": "missed, with an error in a change of 20%, against a bar of 13% and 44% for predicting no change", "least_change_taken_as_resolved": "22%"}, "refractive index": {"bar": "missed, with an error in a change of 11%, against a bar of 3.5% and 22% for predicting no change", "least_change_taken_as_resolved": "13%"}, "mean bond length": {"bar": "missed, with an error in a change of 2.7% among films, against a bar of 2% and 22% for predicting no change", "least_change_taken_as_resolved": "4%"}, "mean coordination number": {"bar": "missed, with an error in a change of 13% (15% among films), against a bar of 10% and 69% for predicting no change", "least_change_taken_as_resolved": "17%"}}, "failed": {"Tauc gap, between like materials": "an error in a change of 29%, against a bar of 9% and 24% for predicting no change"}}, "atoms_in_the_cell": {"As": 7, "Ge": 8, "Sb": 5, "Se": 77}, "density_g_per_cm3": 4.318, "youngs_modulus_gpa": 10.951, "mean_coordination": 2.309, "mean_bond_length_angstrom": 2.418, "formation_energy_ev_per_atom": -0.042, "static_dielectric_constant": 9.457, "refractive_index": 2.64, "tauc_gap_ev": 1.613, "bulk_modulus_gpa": 10.683, "shear_modulus_gpa": 4.12, "electronic_dielectric_constant": 6.846, "hse06_gap_between_levels_at_gamma_ev": 1.241, "failures": [], "structure_from_the_learned_potential": {"cubic_cell_side_angstrom": 14.323, "positions_angstrom": {"As": [[12.795, 9.699, 3.04], [4.891, 13.161, 5.664], [8.923, 9.921, 0.034], [7.909, 8.554, 8.419], [5.413, 0.864, 8.753], [5.357, 7.88, 6.545], [10.186, 6.453, 0.095]], "Ge": [[5.196, 3.437, 2.0], [2.796, 3.687, 11.57], [13.784, 10.122, 14.241], [10.964, 9.907, 9.32], [2.29, 1.052, 9.175], [11.353, 3.907, 1.401], [6.552, 12.025, 14.307], [4.436, 9.342, 1.753]], "Sb": [[9.544, 2.543, 7.608], [14.206, 13.819, 1.283], [8.444, 13.783, 6.036], [13.169, 9.855, 6.811], [4.808, 6.385, 9.989]], "Se": [[10.123, 14.262, 3.975], [1.295, 8.931, 7.443], [11.43, 8.186, 7.739], [5.171, 1.252, 3.01], [9.559, 2.384, 0.928], [13.113, 0.843, 6.293], [4.472, 11.625, 1.098], [13.229, 2.97, 2.547], [0.987, 4.179, 6.729], [11.897, 4.929, 5.625], [7.458, 1.889, 6.127], [3.319, 4.759, 2.563], [5.305, 3.54, 13.953], [12.696, 11.411, 9.169], [10.162, 6.825, 10.93], [7.139, 4.484, 2.852], [1.094, 2.799, 10.189], [3.94, 0.073, 10.525], [11.014, 8.947, 11.515], [8.806, 10.756, 8.726], [0.48, 14.308, 4.956], [12.035, 0.867, 9.772], [5.47, 5.683, 7.577], [10.407, 9.256, 2.929], [0.393, 9.503, 12.121], [8.447, 2.503, 3.009], [4.133, 9.06, 12.422], [8.418, 11.817, 1.42], [5.583, 9.257, 8.552], [11.336, 1.723, 4.911], [8.249, 5.191, 13.579], [7.695, 8.238, 6.02], [3.253, 2.406, 13.537], [4.887, 3.801, 10.518], [4.01, 5.094, 4.878], [9.741, 3.508, 11.133], [13.489, 5.395, 7.389], [13.503, 8.179, 4.695], [5.955, 12.967, 7.803], [1.664, 1.926, 4.127], [11.899, 4.894, 13.649], [5.632, 14.041, 13.452], [7.38, 10.616, 12.601], [2.582, 8.942, 3.217], [1.976, 10.517, 8.958], [10.392, 5.821, 2.407], [2.064, 6.039, 5.586], [0.539, 3.372, 0.87], [11.733, 11.741, 5.371], [6.863, 12.706, 4.332], [2.326, 11.03, 4.18], [8.033, 3.576, 9.452], [2.926, 0.733, 2.562], [8.097, 14.155, 10.641], [3.83, 7.791, 0.03], [4.043, 10.892, 5.819], [13.229, 8.2, 1.173], [13.947, 2.277, 13.358], [11.75, 3.24, 10.0], [7.994, 6.779, 11.844], [9.867, 4.98, 6.733], [11.739, 13.054, 1.009], [0.537, 13.853, 8.728], [1.965, 5.85, 12.09], [3.638, 1.65, 7.305], [0.952, 11.488, 1.194], [9.865, 12.896, 11.541], [7.343, 1.011, 12.506], [6.455, 8.782, 2.891], [9.894, 10.452, 4.939], [7.55, 8.073, 0.97], [2.02, 12.423, 7.527], [2.42, 10.642, 12.349], [0.637, 0.131, 13.219], [2.193, 6.594, 9.867], [11.503, 0.191, 11.938], [11.905, 11.462, 13.617]]}}, "structure_relaxed_by_dft": {"cubic_cell_side_angstrom": 14.419, "positions_angstrom": {"As": [[12.658, 9.92, 3.179], [4.94, 13.159, 5.679], [9.098, 10.253, 0.064], [7.953, 8.538, 8.521], [5.474, 0.859, 8.729], [5.437, 7.894, 6.626], [10.117, 6.499, 0.095]], "Ge": [[5.223, 3.476, 2.047], [2.878, 3.686, 11.665], [13.88, 10.118, 14.308], [11.039, 9.877, 9.567], [2.322, 1.049, 9.267], [11.429, 4.043, 1.449], [6.542, 12.168, 14.417], [4.607, 9.405, 1.688]], "Sb": [[9.593, 2.57, 7.591], [13.965, 13.737, 1.35], [8.538, 13.812, 6.081], [13.18, 9.836, 6.985], [4.878, 6.356, 10.096]], "Se": [[10.321, 14.202, 4.044], [1.227, 9.054, 7.553], [11.457, 8.16, 7.955], [5.134, 1.265, 2.998], [9.687, 2.444, 0.961], [13.242, 0.898, 6.292], [4.447, 11.676, 1.045], [13.345, 3.149, 2.571], [0.925, 4.135, 6.762], [11.903, 4.947, 5.49], [7.533, 1.829, 6.134], [3.358, 4.821, 2.639], [5.322, 3.591, 14.091], [12.832, 11.327, 9.367], [10.154, 6.821, 11.009], [7.196, 4.505, 2.873], [1.127, 2.725, 10.392], [4.031, 0.078, 10.542], [10.988, 8.903, 11.756], [8.875, 10.724, 8.931], [0.557, 0.125, 4.965], [12.28, 1.006, 9.738], [5.61, 5.705, 7.683], [10.246, 9.562, 3.236], [0.549, 9.106, 12.43], [8.52, 2.538, 3.015], [4.276, 9.11, 12.44], [8.383, 12.039, 1.482], [5.649, 9.299, 8.624], [11.428, 1.674, 4.889], [8.235, 5.158, 13.641], [7.778, 8.286, 6.093], [3.256, 2.464, 13.679], [4.977, 3.77, 10.616], [4.065, 5.147, 4.936], [9.825, 3.506, 11.122], [13.509, 5.403, 7.28], [13.457, 8.333, 4.758], [5.986, 13.02, 7.833], [1.692, 2.09, 4.083], [11.971, 5.052, 13.805], [5.646, 14.189, 13.572], [7.495, 10.806, 12.732], [2.765, 8.922, 3.154], [1.922, 10.691, 8.995], [10.352, 5.937, 2.421], [2.116, 6.011, 5.754], [0.406, 3.526, 0.779], [11.881, 11.875, 5.696], [6.933, 12.779, 4.351], [2.426, 10.97, 4.197], [8.102, 3.636, 9.434], [2.875, 0.919, 2.441], [8.066, 0.005, 10.67], [4.23, 7.795, 14.371], [4.112, 10.885, 5.871], [12.82, 8.47, 1.228], [13.878, 2.17, 13.55], [11.823, 3.371, 10.002], [7.964, 6.769, 11.933], [9.887, 4.987, 6.624], [11.698, 12.856, 0.433], [0.549, 13.959, 8.783], [2.097, 5.883, 12.14], [3.636, 1.621, 7.353], [0.832, 11.485, 1.287], [9.901, 13.077, 11.259], [7.438, 0.995, 12.688], [6.648, 8.935, 2.854], [9.986, 10.604, 5.385], [7.831, 8.3, 0.959], [1.955, 12.559, 7.499], [2.434, 10.521, 12.498], [0.649, 0.126, 13.57], [2.265, 6.566, 9.892], [11.573, 0.199, 11.804], [12.529, 11.605, 13.049]]}}, "run_times": ["melt and quench on a learned NEP in LAMMPS, and an anneal on PET-MAD-S 1.6, 6 runs (97 to 103 atoms): 1,270 to 1,398 s each on 4 vCPUs (AMD EPYC).", "r²SCAN+rVV10 relaxation in VASP, 6 runs (97 to 103 atoms): 1,250 to 2,064 s each on 16 vCPUs (AMD EPYC, Intel Xeon).", "r²SCAN response to a field in VASP, 4 runs (97 to 103 atoms): 1,626 to 3,257 s each on 16 vCPUs (AMD EPYC, Intel Xeon).", "r²SCAN+rVV10 force constants in VASP, 4 runs (97 to 103 atoms): 561 to 922 s each on 16 vCPUs (AMD EPYC, Intel Xeon).", "r²SCAN+rVV10 elastic constants in VASP, 6 runs (97 to 103 atoms): 805 to 1,512 s each on 16 vCPUs (AMD EPYC).", "HSE06 levels in VASP, 4 runs (97 to 103 atoms): 175 to 288 s each on 16 vCPUs (AMD EPYC, Intel Xeon).", "r²SCAN optical spectrum in VASP, 4 runs (97 to 103 atoms): 428 to 1,453 s each on 16 vCPUs (AMD EPYC, Intel Xeon)."]}